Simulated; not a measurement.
{"material": "amorphous SiO₂/largely crystalline HfO₂ with an oxide layer of 50% Ba and 50% Rb", "family": "dipole layers between amorphous silica and largely crystalline hafnia", "design": {"dopant": "Ba", "codopant": "Rb", "share": 50}, "added_cations_1e14_per_cm2": {"Ba": 3.63, "Rb": 3.63}, "method": "Learned potentials made this structure. NEP89 quenched the two films, and PET-MAD relaxed them, and then, with every mass set to 25 u, melted the middle of the stack at 5000 K, held it at 3200 K for 4.5 ps, cooled it to 1400 K in 9 ps and then to 100 K, and relaxed it. r²SCAN at 500 eV (PAW, Γ point, dipole correction) then relaxed it for up to 12 steps, towards 0.12 eV/Å. Atoms tagged 0 stayed where the potentials put them, and those tagged 2 moved as one body. The undoped stacks' and crystalline oxides' values were calculated beforehand in the DFT code, with the same PAW files. A threshold shift is the vacuum step of a blank, which is the same stack with a layer of HfO₂, less this stack's.", "check_against_measurements": "This method missed its check: for six elements, differences between mean shifts were 0.32 V off, where 0.25 was allowed and predicting no change gives 0.44. That supports a large change's direction, and not its size. The other quantities are unchecked. No measured shift was compared for Ba. No measured shift was compared for Rb.", "limits": "There is no silicon channel, gate metal or fixed charge, and the layer was put at the interface by hand. The potentials have no explicit long-range electrostatics. PET-MAD's energies favour large dipoles more than r²SCAN's do, so it probably exaggerates differences between layers. The slab's free faces can set its gap. The melt's height is fixed by an assumed volume for each oxide, which the added thickness mostly repeats.", "note": "This is one small glass. Its step scatters from glass to glass by 0.6 to 1.2 V, depending on the layer, so only the mean of many is a prediction. A state's shares are as the DFT code divides it among the atoms, and another division would give other shares.", "zero_of_the_shifts": "The blank only adds HfO₂ to HfO₂, which should shift nothing, yet its vacuum step lies 0.26 ± 0.05 V from that of the stack with no layer, for an unknown cause. So the zero of these shifts is unsure by about that much, and those from the blank were mostly more negative than the measured ones.", "threshold_shift_of_all_cells_V": {"mean": -1.64, "standard_error": 0.106, "cells": 126, "mean_from_the_stack_with_no_layer": -1.378}, "r2SCAN": {"vacuum_step_hafnia_less_silica_eV": 0.564, "slab_gap_eV": 3.401, "highest_filled_state_shares": {"O": 0.93, "Si": 0.01, "Hf": 0.02, "Rb": 0.0, "Ba": 0.04}, "lowest_empty_state_shares": {"O": 0.65, "Si": 0.32, "Hf": 0.0, "Rb": 0.03, "Ba": 0.0}, "threshold_shift_V": -2.386, "largest_force_left_eV_per_angstrom": 0.058, "dopants": {"Ba": {"effective_coordination_number": 5.69, "oxygen_bond_angstrom": 2.695, "share_of_its_oxygens_on_Si": 0.35, "share_of_its_oxygens_on_Hf": 0.65}, "Rb": {"effective_coordination_number": 6.33, "oxygen_bond_angstrom": 3.04, "share_of_its_oxygens_on_Si": 0.79, "share_of_its_oxygens_on_Hf": 0.21}}, "Si_O_Si_bridges": 45, "oxygens_on_one_Si": 6, "O_O_bonds": 0}, "structure_from_the_learned_potentials": {"cell_angstrom": [10.5, 10.5, 29.0], "elements": "O O Si O O O O O O Si Si Si Si O O Si O Si O O O Si Si O O Si O O Si O O O O Si O Si Si O O Si O O O O O O O O Si O O O Si O O O O Si Si Si Si O Si Si O O O O O Si O O Hf O O Hf O Hf Hf O O O Hf Hf O O Hf O Hf O Hf O O O Hf O Hf O O O O O Hf O O O O O O O O O O O O O O O O Hf O O Hf Hf O O O Hf O O Hf Hf O O O Hf O O Hf Hf O Hf Hf Hf O O O Rb Ba Ba Ba O Rb Rb Ba O Rb O", "tags": "11001001010010001110111011101010100111100110100101100101011000010011101021212121212121112222221211111221222211121111211111121122221122221221212211111111111111", "positions_angstrom": [[2.597, 5.529, 12.014], [4.668, 8.514, 9.654], [0.344, 5.976, 5.929], [9.718, 9.804, 5.118], [4.574, 2.608, 10.202], [4.152, 6.838, 7.616], [7.251, 0.693, 5.002], [10.466, 5.287, 12.475], [0.529, 8.757, 7.236], [8.814, 8.74, 10.684], [0.458, 9.596, 8.608], [3.5, 6.407, 6.189], [7.293, 4.983, 10.152], [6.832, 5.11, 6.479], [0.654, 3.058, 7.661], [5.507, 4.121, 6.347], [6.623, 10.359, 9.492], [2.242, 8.417, 13.808], [8.027, 5.653, 8.872], [6.113, 8.684, 7.622], [1.992, 2.497, 9.727], [5.526, 3.622, 9.426], [9.113, 6.232, 12.412], [4.323, 5.068, 5.732], [0.802, 0.366, 11.643], [2.022, 9.924, 11.149], [4.768, 4.46, 13.428], [5.189, 3.599, 7.856], [0.609, 2.077, 8.991], [5.562, 2.706, 5.476], [8.498, 6.511, 13.827], [8.28, 10.356, 7.205], [8.821, 10.204, 11.393], [6.818, 10.139, 7.888], [4.544, 0.043, 5.086], [3.153, 2.091, 10.775], [3.306, 4.293, 12.897], [5.676, 9.472, 11.989], [9.619, 8.987, 9.293], [5.759, 1.071, 5.639], [3.595, 9.379, 7.236], [7.314, 8.137, 10.454], [7.108, 3.349, 9.838], [9.48, 6.137, 6.859], [2.971, 2.844, 12.197], [8.721, 3.647, 7.209], [3.735, 7.748, 5.227], [1.654, 9.255, 9.678], [0.486, 8.895, 5.602], [9.939, 1.97, 10.111], [1.689, 9.66, 14.614], [1.92, 6.02, 6.407], [4.563, 8.34, 8.04], [9.33, 1.872, 12.776], [1.916, 9.595, 5.157], [5.636, 5.173, 10.038], [0.292, 7.362, 5.033], [5.983, 9.16, 10.49], [9.803, 1.055, 11.538], [8.717, 0.44, 5.734], [3.476, 9.358, 5.608], [0.119, 4.393, 5.45], [10.071, 3.192, 6.444], [1.378, 5.69, 13.154], [9.642, 1.796, 5.732], [0.574, 0.648, 8.232], [2.348, 8.737, 12.158], [3.244, 0.494, 10.947], [8.008, 5.375, 11.511], [8.234, 5.179, 7.346], [9.572, 7.555, 11.519], [5.866, 0.78, 7.235], [6.602, 5.892, 22.471], [1.35, 5.748, 18.325], [4.853, 7.005, 22.18], [6.559, 7.562, 17.407], [6.601, 4.519, 23.944], [4.744, 4.486, 19.808], [1.355, 3.228, 23.572], [10.056, 0.394, 20.336], [3.104, 4.519, 23.942], [6.609, 0.334, 20.312], [8.354, 8.478, 23.567], [3.26, 1.638, 18.561], [1.356, 9.733, 21.985], [1.335, 0.729, 18.471], [8.463, 4.477, 19.789], [10.002, 2.411, 16.76], [3.102, 5.892, 22.469], [3.103, 9.769, 23.943], [10.103, 0.645, 22.467], [10.103, 4.521, 23.944], [3.103, 2.078, 23.998], [6.603, 7.328, 23.996], [1.323, 9.683, 19.85], [1.355, 4.483, 21.988], [10.154, 7.046, 18.653], [10.111, 5.769, 20.374], [4.356, 5.555, 18.217], [6.605, 5.264, 20.236], [3.074, 5.756, 20.387], [8.351, 4.483, 21.989], [8.354, 3.228, 23.571], [6.512, 5.956, 16.313], [10.103, 2.08, 23.996], [3.102, 7.328, 23.994], [4.853, 1.756, 22.181], [10.103, 7.331, 23.995], [7.986, 2.782, 18.92], [10.072, 8.419, 20.108], [8.893, 5.464, 18.147], [8.352, 9.733, 21.983], [10.318, 3.25, 19.729], [4.557, 8.19, 17.99], [8.362, 0.293, 18.207], [3.138, 0.403, 20.331], [8.353, 7.007, 22.18], [4.869, 0.299, 18.281], [6.589, 8.348, 19.598], [6.619, 1.513, 18.14], [1.339, 8.293, 18.236], [5.178, 2.82, 18.838], [9.918, 1.676, 18.493], [6.603, 0.642, 22.471], [8.573, 8.11, 17.974], [2.858, 3.287, 19.645], [10.102, 9.771, 23.937], [1.354, 8.478, 23.568], [4.853, 9.73, 21.986], [1.355, 1.76, 22.181], [8.294, 9.494, 19.783], [1.329, 4.504, 19.901], [4.854, 4.481, 21.986], [6.604, 2.078, 23.997], [6.604, 9.769, 23.942], [4.854, 8.476, 23.57], [3.646, 7.894, 14.369], [8.353, 1.759, 22.18], [3.103, 0.642, 22.472], [3.016, 7.06, 18.682], [1.353, 7.008, 22.179], [4.909, 9.473, 19.829], [10.102, 5.893, 22.472], [4.854, 3.227, 23.569], [6.462, 8.784, 15.95], [2.091, 4.501, 14.076], [1.188, 7.118, 13.838], [1.086, 1.827, 14.603], [4.62, 4.065, 16.082], [5.935, 7.214, 13.671], [4.13, 9.99, 15.849], [6.567, 2.223, 16.366], [9.311, 9.355, 15.32], [1.578, 6.347, 9.629], [8.454, 4.211, 15.829], [3.103, 8.422, 20.139], [6.558, 1.613, 12.451], [3.239, 1.955, 16.675]]}, "structure_after_r2SCAN": {"cell_angstrom": [10.5, 10.5, 29.0], "elements": "O O Si O O O O O O Si Si Si Si O O Si O Si O O O Si Si O O Si O O Si O O O O Si O Si Si O O Si O O O O O O O O Si O O O Si O O O O Si Si Si Si O Si Si O O O O O Si O O Hf O O Hf O Hf Hf O O O Hf Hf O O Hf O Hf O Hf O O O Hf O Hf O O O O O Hf O O O O O O O O O O O O O O O O Hf O O Hf Hf O O O Hf O O Hf Hf O O O Hf O O Hf Hf O Hf Hf Hf O O O Rb Ba Ba Ba O Rb Rb Ba O Rb O", "tags": "11001001010010001110111011101010100111100110100101100101011000010011101021212121212121112222221211111221222211121111211111121122221122221221212211111111111111", "positions_angstrom": [[2.599, 5.523, 11.852], [4.669, 8.559, 9.649], [0.344, 5.976, 5.929], [9.718, 9.804, 5.118], [4.612, 2.561, 10.168], [4.152, 6.838, 7.616], [7.251, 0.693, 5.002], [10.499, 5.305, 12.34], [0.529, 8.757, 7.236], [8.793, 8.775, 10.68], [0.458, 9.596, 8.608], [3.5, 6.407, 6.189], [7.291, 4.987, 10.137], [6.832, 5.11, 6.479], [0.654, 3.058, 7.661], [5.507, 4.121, 6.347], [6.635, 10.393, 9.475], [2.233, 8.426, 13.736], [8.026, 5.671, 8.862], [6.113, 8.684, 7.622], [2.026, 2.486, 9.677], [5.551, 3.601, 9.42], [9.14, 6.242, 12.369], [4.323, 5.068, 5.732], [0.786, 0.351, 11.524], [2.022, 9.902, 11.09], [4.822, 4.495, 13.208], [5.189, 3.599, 7.856], [0.624, 2.077, 8.982], [5.562, 2.706, 5.476], [8.545, 6.489, 13.793], [8.28, 10.356, 7.205], [8.801, 10.242, 11.37], [6.818, 10.139, 7.888], [4.544, 0.043, 5.086], [3.18, 2.062, 10.725], [3.342, 4.314, 12.743], [5.646, 9.635, 11.971], [9.607, 9.005, 9.286], [5.759, 1.071, 5.639], [3.595, 9.379, 7.236], [7.278, 8.195, 10.494], [7.139, 3.356, 9.805], [9.48, 6.137, 6.859], [2.979, 2.832, 12.13], [8.721, 3.647, 7.209], [3.735, 7.748, 5.227], [1.674, 9.217, 9.622], [0.486, 8.895, 5.602], [9.939, 2.008, 10.078], [1.655, 9.701, 14.466], [1.92, 6.02, 6.407], [4.563, 8.34, 8.04], [9.354, 1.905, 12.724], [1.916, 9.595, 5.157], [5.638, 5.156, 10.02], [0.292, 7.362, 5.033], [5.963, 9.243, 10.496], [9.8, 1.076, 11.489], [8.717, 0.44, 5.734], [3.476, 9.358, 5.608], [0.119, 4.393, 5.45], [10.071, 3.192, 6.444], [1.412, 5.701, 13.028], [9.642, 1.796, 5.732], [0.574, 0.648, 8.232], [2.351, 8.708, 12.076], [3.244, 0.468, 10.891], [8.019, 5.392, 11.48], [8.234, 5.179, 7.346], [9.556, 7.584, 11.492], [5.866, 0.78, 7.235], [6.394, 6.167, 22.149], [1.152, 6.016, 18.0], [4.645, 7.28, 21.858], [6.384, 7.794, 17.158], [6.392, 4.794, 23.621], [4.537, 4.76, 19.496], [1.146, 3.503, 23.249], [9.844, 0.669, 20.012], [2.896, 4.794, 23.62], [6.408, 0.622, 19.974], [8.145, 8.753, 23.245], [3.062, 1.888, 18.243], [1.148, 10.008, 21.662], [1.134, 1.001, 18.17], [8.261, 4.753, 19.472], [9.86, 2.611, 16.446], [2.894, 6.167, 22.147], [2.894, 10.044, 23.621], [9.895, 0.92, 22.145], [9.895, 4.796, 23.622], [2.895, 2.353, 23.676], [6.395, 7.603, 23.674], [1.122, 9.955, 19.536], [1.146, 4.758, 21.665], [9.964, 7.325, 18.361], [9.907, 6.047, 20.051], [4.176, 5.845, 17.914], [6.4, 5.526, 19.903], [2.865, 6.035, 20.057], [8.143, 4.758, 21.666], [8.145, 3.503, 23.249], [6.33, 6.198, 16.048], [9.895, 2.355, 23.673], [2.894, 7.603, 23.672], [4.645, 2.032, 21.859], [9.895, 7.606, 23.673], [7.793, 3.106, 18.493], [9.882, 8.692, 19.818], [8.679, 5.763, 17.845], [8.143, 10.008, 21.661], [10.108, 3.537, 19.409], [4.388, 8.468, 17.672], [8.169, 0.567, 17.904], [2.944, 0.674, 20.006], [8.144, 7.282, 21.858], [4.672, 0.558, 17.965], [6.39, 8.617, 19.32], [6.418, 1.76, 17.856], [1.129, 8.576, 17.93], [4.982, 3.107, 18.493], [9.717, 1.948, 18.205], [6.394, 0.917, 22.149], [8.375, 8.393, 17.716], [2.648, 3.572, 19.264], [9.894, 10.046, 23.615], [1.146, 8.753, 23.245], [4.644, 10.005, 21.664], [1.146, 2.035, 21.858], [8.103, 9.76, 19.486], [1.13, 4.781, 19.586], [4.646, 4.756, 21.663], [6.396, 2.353, 23.675], [6.395, 10.044, 23.62], [4.645, 8.751, 23.248], [3.637, 7.928, 14.3], [8.145, 2.034, 21.858], [2.894, 0.917, 22.149], [2.82, 7.345, 18.35], [1.144, 7.283, 21.857], [4.707, 9.739, 19.52], [9.894, 6.168, 22.149], [4.646, 3.502, 23.247], [6.386, 8.985, 15.675], [2.162, 4.544, 13.95], [1.204, 7.109, 13.735], [1.041, 1.914, 14.479], [4.448, 4.296, 15.878], [5.956, 7.31, 13.593], [4.15, 10.289, 15.49], [6.33, 2.314, 16.019], [9.213, 9.753, 15.26], [1.419, 6.318, 9.559], [8.268, 4.398, 15.653], [2.903, 8.69, 19.813], [6.592, 1.734, 12.674], [3.081, 2.172, 16.354]]}, "run_times": ["melt and quench of 2 cells with the learned potential PET-MAD, 64 runs (158 atoms): 2,030 to 7,822 s each on 4 vCPUs (AMD EPYC, Intel Xeon).", "r²SCAN relaxation, 126 runs (158 atoms): 132 to 1,208 s each on 16 vCPUs (AMD EPYC, Intel Xeon).", "HSE06 single point, 4 runs (158 atoms): 403 to 913 s each on 16 vCPUs (AMD EPYC, Intel Xeon)."]}